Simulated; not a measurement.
{"material": "amorphous Nb₅₁Ta₁₇Ti₁₂Te₂₀ oxide", "nominal_atomic_percent": {"Nb": 15.27, "O": 70.06, "Ta": 5.09, "Te": 5.99, "Ti": 3.59}, "how_its_cells_were_made": "The learned potential PET-MAD-S 1.6 cooled 6 melts of about 98 atoms (starting temperature 3100 to 3900 K) at 68 to 86 K/ps, with its pressure corrected to DFT's, to 45% of their starting temperature, and then to 300 K in a few ps. VASP, in r²SCAN+rVV10 without spin, then relaxed each glass's atoms and volume at 0 K. Springs kept the hot anions from pairing. So fast a quench leaves more disorder than a real glass has, and the composition may really crystallise or unmix.", "cell": "Number 2 of 6. One cell's values scatter about the glass's.", "atoms_in_the_cell": {"Nb": 15, "O": 68, "Ta": 5, "Te": 6, "Ti": 3}, "structure": {"method": "A learned potential's quench, last relaxed in r²SCAN+rVV10 by our DFT code.", "cubic_cell_side_angstrom": 11.194, "positions_angstrom": {"Nb": [[6.42, 0.33, 5.75], [10.64, 3.66, 4.49], [3.01, 7.17, 5.45], [8.75, 8.15, 2.01], [5.21, 3.89, 1.83], [7.05, 3.14, 4.25], [3.03, 4.03, 3.92], [3.74, 10.15, 3.06], [5.99, 7.9, 4.58], [3.56, 10.73, 9.94], [8.98, 10.63, 8.47], [4.49, 6.45, 8.43], [9.01, 6.27, 5.27], [10.45, 7.76, 10.11], [6.63, 1.67, 10.32]], "O": [[7.94, 0.34, 6.7], [5.67, 5.35, 0.81], [10.39, 3.34, 9.64], [5.41, 8.97, 2.67], [7.38, 7.33, 5.91], [1.3, 0.34, 6.0], [3.51, 9.95, 0.47], [1.03, 6.71, 10.44], [10.57, 8.03, 2.73], [6.28, 2.54, 6.09], [5.74, 7.9, 8.56], [0.1, 1.54, 3.84], [10.91, 2.61, 6.19], [1.09, 4.36, 7.86], [2.73, 2.11, 7.83], [3.91, 4.57, 7.9], [2.8, 8.74, 9.62], [9.84, 2.41, 1.14], [1.84, 9.47, 3.04], [5.14, 3.63, 3.86], [6.81, 1.2, 4.1], [7.61, 0.82, 0.62], [3.65, 5.14, 2.54], [6.11, 2.73, 8.78], [4.87, 0.46, 6.84], [4.83, 0.29, 2.19], [7.47, 4.62, 5.47], [6.3, 9.71, 5.13], [10.53, 0.11, 7.68], [8.98, 2.75, 4.18], [1.71, 6.95, 4.04], [1.67, 8.64, 5.93], [10.4, 5.91, 9.22], [8.89, 6.04, 7.27], [9.66, 5.21, 3.78], [5.32, 0.19, 9.94], [7.75, 3.32, 10.63], [0.56, 9.06, 11.18], [3.67, 11.02, 4.66], [5.25, 2.44, 0.44], [8.15, 9.15, 7.62], [1.13, 3.96, 3.65], [8.65, 3.5, 7.76], [10.28, 7.64, 5.35], [3.12, 2.4, 5.13], [7.06, 3.52, 2.36], [3.93, 6.28, 10.07], [2.85, 1.1, 10.62], [2.35, 0.47, 2.26], [5.72, 6.53, 3.19], [2.75, 10.58, 8.07], [4.95, 6.92, 5.9], [10.99, 10.24, 4.28], [9.7, 7.28, 0.55], [3.04, 5.22, 5.35], [3.44, 2.82, 2.11], [6.34, 5.54, 8.03], [8.5, 7.39, 9.5], [9.6, 9.62, 9.88], [7.97, 0.76, 9.3], [3.93, 8.45, 4.39], [8.45, 9.95, 2.05], [2.93, 7.24, 7.49], [10.64, 0.03, 1.54], [7.15, 7.59, 0.98], [0.28, 8.48, 8.41], [10.52, 4.96, 5.99], [8.06, 7.48, 3.65]], "Ta": [[6.88, 3.79, 7.4], [7.53, 7.39, 7.98], [10.31, 4.59, 8.0], [3.08, 0.96, 6.28], [0.46, 8.39, 4.18]], "Te": [[5.38, 7.26, 1.46], [9.44, 3.85, 0.01], [10.65, 0.74, 5.76], [8.89, 0.75, 1.99], [2.54, 3.67, 8.82], [2.1, 8.01, 0.11]], "Ti": [[3.67, 1.27, 1.22], [0.66, 0.05, 2.89], [1.86, 8.88, 7.84]]}}, "density": {"method": "The volume that VASP's r²SCAN+rVV10 gave after the learned potential's quench.", "known_error": "It was 4% from the measured density (root mean square) in 45 oxide glasses and dense films.", "g_per_cm3": 5.09}, "thermal_conductivity": {"method": "Calculated by the harmonic theory of Allen and Feldman, in r²SCAN+rVV10 without spin, by our plane-wave PAW DFT code. That relaxed the cell's atoms again at its volume, to 0.003 eV/Å, and found its force constants by perturbation theory, at 500 eV and Γ. They were interpolated to 4×4×4 wavevectors, with the long-ranged forces of the Born charges. A mode's diffusivity sums its couplings to the others by the heat flux, and we gave that sum's delta function a Gaussian's standard deviation of 1.1 meV, which is four spacings of the lower half of the modes. The modes have Bose–Einstein statistics, and the structure is frozen at every temperature. Anharmonicity, the long free paths of sound waves, any electrons' heat and a film's interfaces are left out.", "known_error": "It usually reads low, and it failed its check on films. For about 55 bulk oxide glasses at room temperature, it gave a median 0.8 of the measured value, and 0.65 to 1.1 for eight in ten. About a quarter of those were measured as diffusivities, which we multiplied by our own heat capacities. For 19 oxide and nitride films the median was 0.8 too, but that range was 0.5 to 1.6, and it predicted the changes between one laboratory's films no better than assuming none. In–Zn and In–Ga–Zn oxides read 0.45 to 0.75, and no oxide of Hf or Zr could be checked. Other temperatures are nearly unchecked, and the cold values can be much lower still, as Si₃N₄'s was at 100 K.", "at_300_k_w_per_m_k": 0.673, "along_x_y_and_z_at_300_k_w_per_m_k": [0.72, 0.728, 0.572], "by_temperature_w_per_m_k": {"100 K": 0.34, "150 K": 0.467, "200 K": 0.558, "250 K": 0.625, "300 K": 0.673, "400 K": 0.736, "500 K": 0.772, "600 K": 0.794}}, "dielectric_response": {"method": "Perturbation theory in r²SCAN+rVV10 by our DFT code, on a shifted 2×2×2 mesh, with the ions' part from the harmonic modes at Γ. One soft mode can dominate that part in a cell.", "known_error": "These weren't themselves checked against measurements. In 356 oxide cells both constants were a median 2% above those of a method in VASP, whose static constant erred by about 25% against measured oxides. That one was 1.6 to 1.8 times too high for five of nine films with much La or Zr, and only 0.4 to 0.6 of the four highest measured constants, those of Nb₂O₅, SrTa₂O₆, LaLuO₃ and a bismuth borate.", "electronic_dielectric_constant": 4.58, "static_dielectric_constant": 22.4, "mean_born_charges_e": {"Nb": 6.24, "O": -2.44, "Ta": 6.53, "Te": 4.29, "Ti": 4.62}}, "run_times": ["r²SCAN+rVV10 relaxation, perturbation theory with a field and Allen–Feldman sums in our DFT code (97 atoms): 781 s on 16 vCPUs (AMD EPYC)."]}